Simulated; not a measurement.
{"formula": "V3Mn2Al", "space_group": "P4mm", "property": "magnetic ground state among collinear orders", "method": {"name": "r²SCAN", "program": "dft", "known_error": "On metals of V to Ni other than oxides and halides in our tests, it told rightly whether a magnet has a net moment or is an antiferromagnet in 82 of 96, made strong magnets' net moments 14% too large on average, and gave moments to 13 of 22 that have no magnetic order. Its competing phases and elements may have used any of our builds. Put on one zero, their energies agreed within 0.13 meV per atom in nine of ten, but about one magnetic run in fifty ended in another state."}, "notes": ["The moments are spins alone, and a site's is that within a sphere whose radius is about 0.4 of its atom's shortest bond.", "A label such as V1 counts that element's sites, in the structure's order.", "The polarisation is averaged over about 0.1 eV.", "Moments that are too large can reverse the polarisation's sign, as they do in iron.", "In our tests r²SCAN made most magnetic metals' net moments too large, a few by over half. A weak moment can be several times too large, and even a large one may not be real.", "r²SCAN's large moments on V made several metals' volumes over 5% too large in our tests."], "caution": "Some of these results are doubtful; see the notes after them.", "values": {"magnetic_order": "ferrimagnetic", "kind_of_order_is_decided_in_this_method": true, "net_moment_μB_per_formula_unit": 2.61, "magnetisation_T": 0.38, "site_moments_μB": {"V1": 1.83, "V2": 1.49, "V3": -1.42, "Mn1": 2.79, "Mn2": -2.45, "Al": -0.07}, "spin_polarisation_at_fermi_level_percent": 10, "list_of_orders": [{"order": "the ground state's order (spins opposed in all of the Mn1–V3 pairs at 2.53 Å, all of the V2–V3 pairs at 2.62 Å, none of the V1–V1 pairs at 3.01 Å, none of the Mn1–V1 pairs at 3.16 Å and none at 5.78 Å)", "energy_meV_per_magnetic_atom": 0}, {"order": "spins opposed in all of the Mn1–V3 pairs at 2.53 Å, all of the V2–V3 pairs at 2.62 Å, none of the V1–V1 pairs at 3.01 Å, all of the Mn1–V1 pairs at 3.16 Å and none at 5.78 Å", "energy_meV_per_magnetic_atom": 23}, {"order": "spins opposed in all of the Mn1–V3 pairs at 2.53 Å, none of the V2–V3 pairs at 2.62 Å, none of the V1–V1 pairs at 3.01 Å, none of the Mn1–V1 pairs at 3.16 Å and all at 5.78 Å (0.9 to 1.9 μB on V)", "energy_meV_per_magnetic_atom": 35}]}, "structure": {"cell": {"a": 3.009, "c": 8.941}, "sites": [["V", "1a", 0, 0, 0], ["V", "1a", 0, 0, 0.3219], ["V", "1b", 0.5, 0.5, 0.4929], ["Mn", "1a", 0, 0, 0.6462], ["Mn", "1b", 0.5, 0.5, 0.1555], ["Al", "1b", 0.5, 0.5, 0.8186]], "relaxed_in": "r²SCAN", "starting_structure": "a calculated one from the Open Quantum Materials Database"}, "ground_state": {"method": "r²SCAN", "program": "dft", "energy_above_hull_meV_per_atom": 82}, "notes_on_the_results": {"notes": ["By their coarse meshes of k-points, the list's energies can be several meV off.", "Spins are opposed in all of the Mn1–V3 pairs at 2.53 Å and in all of the Mn2–V1 pairs at 2.54 Å.", "This is the lowest state found from 46 collinear starts. The list's distances and energies, per V or Mn atom, are from rougher runs with fewer k-points, on the structure relaxed from parallel spins. Some spins of a parallel start turned over by themselves, so there is no relaxed parallel state to compare with. The list leaves out further states, from +59 up."]}}